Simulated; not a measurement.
{"fragment": "AlBr2Cl", "formula": "AlBr2Cl", "face": "D0₂₃-ZrAl₃(110)", "about": "Part of a network of reactions for the thermal atomic layer deposition of ZrAl3 on itself. The slab was cut from the crystal at rev-vdW-DF2's lattice (a = 4.007, c = 17.296 Å), and is 8.6 Å thick, with its lowest 57% of atoms held and Al outermost. In rev-vdW-DF2 it had the lowest surface energy of 26 endings of 5 low-index faces that aren't polar, each in its smallest cell, at chemical potentials midway between those of the film's equilibria with its two neighbouring solids. In rev-vdW-DF2's tests of this slab with Cl, CO and an adatom, a finer k-mesh than the energies' moved an energy of adsorption by up to 0.03 eV (1.9%), a wider cell (where the site was the same) by 0.01 eV (0.7%), and more held layers by 0.05 eV (3.6%), where the percentages are of those energies' mean size. The film is taken to be this form of the crystal, though it may grow in another, or be amorphous.", "method": "Plane-wave PAW DFT. rev-vdW-DF2 made the structures and vibrations, from starts that learned potentials proposed, and r²SCAN+rVV10, optB88-vdW and RPBE are single points on those structures. optB88-vdW is close kin to rev-vdW-DF2, so their agreement shows little, and RPBE has no dispersion, so it binds large fragments too weakly. A star marks what is adsorbed. Each fragment is alone in its cell on a clean face, where a film that grows is crowded and rough. Energies are electronic, with no zero-point energy unless they say so. The slab is Al66Zr18, with its lowest 48 atoms held, in a cell of 1.47 nm² by 25 Å, with a dipole correction. Its k-mesh is 2×2 shifted for structures and 3×3 shifted for energies, which are extrapolated from a Gaussian smearing of 0.2 eV. Each energy had a search for lower electronic states. rev-vdW-DF2's also tested for a magnet, and the other methods have spin only where it found one. Free molecules and solids were relaxed in rev-vdW-DF2 too, in cells and meshes of their own, and each method has one cutoff for them and the slab. Atoms count as bonded within 1.22 times the sum of their covalent radii plus 0.1 Å, and hollows of different stacking aren't told apart. Wavenumbers are with the slab held still, so by the reduced mass the stretch of a bond to one of its atoms is too low, by up to about half where that atom is much the lighter.", "search": "The learned potential PET-MAD relaxed 112 starts, which were made by docking it at random sites. It then tried 64 changes to the lowest. Another learned potential relaxed 144 more starts. DFT relaxed 5 of the proposed structures.", "known_errors": ["Against 9 binding energies of H, O and small molecules on Ru, Rh and Ir, derived from measurements, the mean absolute error was 0.33 eV (29% of the mean size) in rev-vdW-DF2, 0.49 (43%) in r²SCAN+rVV10, 0.33 (29%) in optB88-vdW and 0.29 (25%) in RPBE. In rev-vdW-DF2, all of them were too strong. RPBE's error is mostly that of NH₃ and two alkanes, which it binds too weakly or not at all. In rev-vdW-DF2, 7 differences between them of over 0.2 eV (0.61 on average) were 25% off, and 100% had the right sign. So rev-vdW-DF2 missed our pass mark (0.2 eV and 25%, with differences under 50% off and 85% right in sign). Trends between faces are barely tested. No measured case had a halogen, a precursor or a large ligand, or was on Mo or a compound.", "In all 26 whole reactions that were checked against tabulated enthalpies (of metal halides, carbonyls and RuO₄), all four methods put the way from the gaseous precursor to the film too far uphill, by a mean 1.6 to 1.9 eV a molecule (47% to 57% of the mean size). Their spread doesn't show this error, and how it's shared among the steps is unknown.", "A random 75 early fragments were searched again, about three times as hard and from another seed. In rev-vdW-DF2 that found a state over 0.1 eV lower (3% of a mean formation energy) in 6 of them, by at most 0.8 eV. The larger ones among them had had about 50 to 65 starts on PET-MAD, where later ones have 112."], "first_starts_that_became_something_else_on_PET-MAD": {"AlBrCl* + Br*": 12, "AlBr2* + Cl*": 2}, "adsorption_energy_eV": {"reaction": "AlBr2Cl(g) → AlBr2Cl*", "rev-vdW-DF2": -2.33, "r²SCAN+rVV10": -2.4, "optB88-vdW": -2.3, "RPBE": -1.43, "range": "0.97 eV, 46% of their mean size (0.10 eV without RPBE)", "signs": "agree"}, "formation_energy_eV": {"reaction": "Al(solid) + 2 HBr(g) + HCl(g) → AlBr2Cl* + 1.5 H2(g)", "rev-vdW-DF2": -5.32, "r²SCAN+rVV10": -5.52, "optB88-vdW": -5.56, "RPBE": -4.33, "range": "1.23 eV, 24% of their mean size (0.24 eV without RPBE)", "signs": "agree"}, "desorption": {"about": "Whole, by detailed balance with an ideal gas, assuming that every collision sticks with no barrier, on 15 sites a nm². It may react sooner. The adsorbate's atoms vibrate harmonically on a rigid slab, with imaginary modes and those under 50 cm⁻¹ raised to that, which understates the entropy of what is loosely bound.", "°C": [200, 300, 400], "rev-vdW-DF2_zero_point_change_on_adsorbing_eV": 0.0, "free_energy_of_adsorption_at_10_Pa_eV": {"rev-vdW-DF2": [-0.99, -0.73, -0.47], "r²SCAN+rVV10": [-1.06, -0.8, -0.54], "optB88-vdW": [-0.96, -0.7, -0.44], "RPBE": [-0.09, 0.17, 0.43]}, "log10_rate_constant_per_s": {"rev-vdW-DF2": [-6.9, -2.7, 0.1], "r²SCAN+rVV10": [-7.6, -3.3, -0.4], "optB88-vdW": [-6.5, -2.4, 0.4], "RPBE": [2.7, 5.2, 6.9], "range": [10.3, 8.5, 7.3], "range_without_RPBE": [1.1, 0.9, 0.8]}}, "in_rev-vdW-DF2": {"bonded": "Al to 4 Al and 1 Zr; Br to 1 Al (×2); Cl to 1 Al", "bonds_to_the_slab_Å": {"Al1–Zr(s)": [2.81], "Al1–Al(s)": [2.87, 2.94, 2.97, 3.14], "Br2–Al(s)": [2.82], "Br3–Al(s)": [2.64], "Cl4–Al(s)": [2.39]}, "own_bonds_Å": {"Al1–Br2": 2.42, "Al1–Br3": 2.48, "Al1–Cl4": 2.34}, "bader_charge_e": -1.27, "bader_charges_e": {"Al1": 1.19, "Br2": -0.78, "Br3": -0.8, "Cl4": -0.87}, "work_function_eV": {"clean": 4.21, "with_it": 4.57}, "d_band_centre_of_the_bonded_atoms_when_clean_eV": 1.24, "largest_move_of_a_slab_atom_Å": 0.13, "wavenumbers_cm-1": "29 42 50 72 85 111 119 154 176 286 301 322", "poses_and_their_eV_above_it_on_the_structures_mesh": [["Al to 3 Al and 1 Zr; Br to 1 Al (×2); Cl to 1 Al", -0.01], ["Al to 4 Al and 1 Zr; Br to 1 Al (×2); Cl to 1 Al", 0.0], ["Al to 4 Al and 1 Zr; Br to 1 Al; Cl to 1 Al", 0.0]], "structure_Å": "Al1 0.00 0.00 1.32; Br2 2.05 0.62 2.44; Br3 -1.98 0.66 2.67; Cl4 0.10 -2.19 2.14; Zr(s) -0.09 0.28 -1.47; Al(s) -0.57 2.78 -0.04; Al(s) -2.56 0.77 0.10; Al(s) 2.54 -0.20 -0.21; Al(s) 0.48 -2.38 -0.21"}, "run_times": ["a search for a fragment's poses with the learned potential PET-MAD (88 atoms): 568 s on 16 vCPUs (Intel Xeon).", "relaxations with a learned potential, and not DFT (88 atoms): 29 s on one shared H100.", "rev-vdW-DF2 relaxation of a slab, 6 runs (84 to 88 atoms): 34 to 207 s each on 16 vCPUs (AMD EPYC, Intel Xeon).", "rev-vdW-DF2 single point on a slab, with a search for lower electronic states, 4 runs (84 to 88 atoms): 63 to 272 s each on 16 vCPUs (AMD EPYC, Intel Xeon).", "r²SCAN+rVV10 single point on a slab, with a search for lower electronic states, 2 runs (84 to 88 atoms): 99 to 187 s each on 16 vCPUs (AMD EPYC, Intel Xeon).", "optB88-vdW single point on a slab, with a search for lower electronic states, 2 runs (84 to 88 atoms): 56 to 66 s each on 16 vCPUs (AMD EPYC, Intel Xeon).", "RPBE single point on a slab, with a search for lower electronic states, 2 runs (84 to 88 atoms): 31 to 50 s each on 16 vCPUs (AMD EPYC, Intel Xeon).", "rev-vdW-DF2 force constants of an adsorbate by finite differences in the DFT code (88 atoms): 284 s on 16 vCPUs (AMD EPYC)."]}